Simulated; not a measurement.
{"formula": "Ca10Si6F", "space_group": "I-42m", "property": "relaxed structure and formation energy", "method": {"name": "r²SCAN", "program": "dft", "known_error": "On alloys and other crystals with few anions or none in our tests, it missed measured formation enthalpies by 0.05 eV per atom and volumes by 1.5% on average. Its competing phases and elements may have used any of our builds. Put on one zero, their energies agreed within 0.13 meV per atom in nine of ten, but about one magnetic run in fifty ended in another state."}, "notes": ["A learned potential took the relaxation's first steps, and DFT finished it. No distortion of lower symmetry was looked for, except any that an order of spins or orbitals brings, so the crystal may be unstable against one.", "The hull is built from a list of measured and predicted phases of these elements, in the same method. Most of those were relaxed by a learned potential and then loosely by DFT, which in a few left the potential's cell as it was.", "The states at the Fermi level are averaged over about 0.1 eV.", "A label such as Ca1 counts that element's sites, in the structure's order.", "The formation energy is relative to fcc Ca, diamond Si and F₂ molecules.", "Our list of phases has no other structure of this formula, so none was compared.", "The relaxed crystal is itself among the listed phases, one from the Materials Project."], "caution": "Some of these results are doubtful; see the notes after them.", "values": {"formation_energy_eV_per_atom": -0.887, "energy_above_hull_meV_per_atom": 6, "cohesive_energy_eV_per_atom": 3.81, "band_gap_eV": 0.0, "states_at_fermi_level_per_eV_per_atom": 0.57, "unenhanced_sommerfeld_coefficient_mJ_per_K2_per_mol_of_atoms": 1.35, "density_g_per_cm3": 2.29, "volume_Å3_per_atom": 25.13, "magnetic_order": "ferromagnetic", "kind_of_order_is_decided_in_this_method": false, "net_moment_μB_per_formula_unit": 0.97, "dimensions_of_bonding": 3, "is_polar": false, "nearest_neighbours_Å": {"Ca–F": 2.34, "Si–Si": 2.41, "Ca–Si": 3.05}, "neighbours": {"Ca1": "6 Si (4 at 3.08 and 2 at 3.67 Å) and 8 Ca (4 at 3.48 and 4 at 3.58 Å)", "Ca2": "1 F at 2.34 Å, 5 Si (2 at 3.11, 2 at 3.20 and 1 at 3.21 Å) and 4 Ca (1 at 3.50, 2 at 3.58 and 1 at 3.62 Å)", "Ca3": "5 Si (2 at 3.05, 1 at 3.08 and 2 at 3.23 Å) and 6 Ca at 3.48 to 3.90 Å", "Si1": "10 Ca (4 at 3.20, 4 at 3.23 and 2 at 3.67 Å)", "Si2": "1 Si at 2.41 Å and 8 Ca at 3.05 to 3.21 Å", "F": "4 Ca at 2.34 Å [FCa₄ tetrahedron, angles 101 to 114°]"}, "lowest_mixture_of_other_formulas": [{"formula": "Ca5Si3", "space_group": "I4/mcm", "share_of_atoms": 0.824, "formation_energy_eV_per_atom": -0.564, "structure_is_from": "the Materials Project"}, {"formula": "CaF2", "space_group": "Fm-3m", "share_of_atoms": 0.088, "formation_energy_eV_per_atom": -4.245, "structure_is_from": "the Materials Project"}, {"formula": "CaSi", "space_group": "Cmcm", "share_of_atoms": 0.088, "formation_energy_eV_per_atom": -0.609, "structure_is_from": "the Materials Project"}], "energy_above_that_mixture_meV_per_atom": 6}, "structure": {"cell": {"a": 7.63, "c": 14.673}, "sites": [["Ca", "4d", 0, 0.5, 0.25], ["Ca", "8i", 0.1676, 0.1676, 0.101], ["Ca", "8i", 0.18, 0.18, 0.3904], ["Si", "4c", 0, 0.5, 0], ["Si", "8i", 0.1117, 0.1117, 0.7473], ["F", "2a", 0, 0, 0]], "relaxed_in": "r²SCAN", "before_relaxation": {"source": "a calculated one from the Materials Project", "space_group": "I-42m", "cell": {"a": 7.638, "c": 14.7}, "sites": [["Ca", "4d", 0, 0.5, 0.25], ["Ca", "8i", 0.1678, 0.1678, 0.1011], ["Ca", "8i", 0.1799, 0.1799, 0.3904], ["Si", "4c", 0, 0.5, 0], ["Si", "8i", 0.1116, 0.1116, 0.7473], ["F", "2a", 0, 0, 0]]}}, "notes_on_the_results": {"notes": ["The magnetic order is undecided, since the lowest states are too close to rank with confidence. DFT often gives a metal weak moments that the real one lacks, so this one's may not be real."]}, "run_times": {"relaxation_and_ground_state": ["r²SCAN single point, 4 runs (17 atoms): from 21 s (5×5×5 k-mesh, light settings) to 37 s (200 k-points) on 4 vCPUs (AMD EPYC), summing to 2.0 min.", "r²SCAN single point, 9 runs (spin-polarised): from 12 s (17 atoms, 5×5×5 k-mesh, light settings) to 56 s (34 atoms, 64 k-points, light settings) on 16 vCPUs (AMD EPYC), summing to 3.4 min.", "r²SCAN relaxation, 3 runs (17 atoms): from 20 s (5×5×5 k-mesh, 6 steps) to 37 s (5×5×5 k-mesh, spin-polarised, 5 steps) on 16 vCPUs (AMD EPYC), summing to 86 s.", "r²SCAN single point with band energies (17 atoms, 200 k-points, bands at 70 k-points, spin-polarised): 45 s on 16 vCPUs (AMD EPYC).", "Together these used 97 vCPU-minutes."]}}